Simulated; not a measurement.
{"formula": "K4BiPu3O12", "space_group": "P-1", "property": "magnetic ordering temperature, exchange couplings and magnons", "method": {"name": "r²SCAN+U (U = 1 eV on Pu) fit to collinear orders' energies, with a classical Monte Carlo", "program": "The DFT code and UppASD 6.0.2", "known_error": "Our tests had too few crystals with such spins to give its error."}, "notes": ["These values belong to the calculated collinear order, which may well not be the real one, and another order would have others.", "The Curie–Weiss temperature is much rougher than an ordering temperature, and can have the wrong sign where couplings compete.", "With a U the couplings and magnons may still be too strong. Classical spins order too low, which can hide that in the temperature.", "An element's sites are numbered as they come in the structure.", "The remaining notes are on the crystal's structure and ground state.", "The crystal's structure is within 0.1 Å of space group I4/m.", "The ground state's band edges weren't searched for again with spin–orbit coupling, so its gap with that may be too wide. The ground state's two gaps alone don't show whether spin–orbit coupling has inverted the bands.", "With spin–orbit coupling a gap in r²SCAN+U is usually too narrow, unless the bands are inverted, so it needn't be nearer the real one than the gap without.", "r²SCAN+U can choose the wrong magnetic order, or give one to a crystal that really has none.", "With a U, an order of the f orbitals can distort a crystal far more than it really does."], "caution": "Some of these results are doubtful; see the notes after them.", "structure": {"cell": {"a": 7.407, "b": 7.42, "c": 7.426, "alpha": 109.55, "beta": 109.45, "gamma": 109.29}, "sites": [["K", "1a", 0, 0, 0], ["K", "1e", 0.5, 0.5, 0], ["K", "1f", 0.5, 0, 0.5], ["K", "1g", 0, 0.5, 0.5], ["Bi", "1b", 0, 0, 0.5], ["Pu", "1c", 0, 0.5, 0], ["Pu", "1d", 0.5, 0, 0], ["Pu", "1h", 0.5, 0.5, 0.5], ["O", "2i", 0.0121, 0.2645, 0.7812], ["O", "2i", 0.2414, 0.5101, 0.2549], ["O", "2i", 0.2504, 0.7457, 0.9991], ["O", "2i", 0.2641, 0.982, 0.7498], ["O", "2i", 0.2724, 0.2712, 0.5039], ["O", "2i", 0.4822, 0.2342, 0.2232]], "relaxed_in": "r²SCAN+U (U = 1 eV on Pu)", "starting_structure": "a calculated one from the Alexandria database"}, "values": {"neel_temperature_K": null}, "ground_state": {"method": "r²SCAN+U", "program": "dft", "energy_above_hull_meV_per_atom": 33, "magnetic_order": "antiferromagnetic"}, "notes_on_the_results": {"notes": ["Because of the f moments of Pu, none of the figures below is given as a value.", "The couplings are from the energies of collinear orders, with the relaxed crystal held. 52 runs were made, in cells of up to 80 atoms, of which 2 are left out, for failing to finish. The k-meshes have 8 to 16 points.", "They are fitted to E = −Σ J e·e over pairs of unit vectors, so a positive J favours parallel spins. There are 30 couplings, out to 8.6 Å, which take in those of longer bonds. Of the couplings, 17 are too small to tell from none, and taken as none. The fit misses the energies by 0.87 meV per spin, where those energies span 31 meV per spin. So large a misfit could hide weak couplings that matter, so the results are rough. The spins are Pu3 3.0, Pu2 2.0 and Pu1 2.0 μB, by the orders' net moments. Spin–orbit coupling is left out, and the functional describes the f moments of Pu badly, so what follows may be far from the truth. One of the orders lies 7.7 meV per spin below the calculated order.", "The chief couplings in meV, each with the first atom's number of such neighbours and how their spins lie: Pu3–Pu2 −1.3 (2 at 4.28 Å, opposed), −1.1 (2 at 6.06 Å, parallel), −1.0 (2 at 6.06 Å, parallel); Pu3–Pu1 +5.5 (2 at 4.28 Å, parallel), −1.4 (2 at 6.06 Å, opposed), −1.0 (2 at 6.06 Å, opposed); Pu2–Pu1 +4.3 (2 at 4.29 Å, parallel), −3.1 (2 at 6.05 Å, opposed), −3.1 (2 at 6.07 Å, opposed); Pu1–Pu1 −9.8 (2 at 8.56 Å, parallel), +1.9 (2 at 8.56 Å, parallel); Pu2–Pu2 −8.2 (2 at 8.57 Å, parallel); Pu3–Pu3 −10.8 (2 at 8.58 Å, parallel).", "All of one atom's couplings add up to: Pu3 −7.47, Pu2 +2.92, Pu1 +21.0 meV. In such a sum each counts as positive where it favours this order. In the model, parallel spins lie 13 meV per spin above this order, with the structure held.", "Cooled in UppASD, the model ends in a spiral or canted state, 12 meV per spin below this order. That gain is 81.5% of the cooled state's energy. In that state the Pu2–Pu2 pairs at 8.57 Å that are parallel in this order have a mean cosine of −1.00, and the Pu3–Pu3 pairs at 8.58 Å that are parallel in this order have a mean cosine of −1.00.", "In a classical Monte Carlo (UppASD) the cooled state orders at 84 K, against 133 K in mean field. That state isn't the collinear order that was calculated. The order's stiffness depends on distant couplings, which stand in for all longer ones, so the Monte Carlo's figure is rough. The Curie–Weiss temperature is −82 K for these classical spins.", "The fit has strong couplings of opposite signs at about 8.6 Å. They may stand in for a longer bond that it lacks, in which case its ordering temperature and magnons may be far off.", "With the same couplings, quantum spins that all had one S would have mean-field and Curie–Weiss temperatures (S + 1)/S times as large as these classical ones. But the model's moments differ in size, and if the real spins do too, no such factor holds.", "The remaining notes are on the crystal's structure and ground state.", "The crystal's relaxation began in space group Im-3m with 20 atoms in the primitive cell, and didn't keep that symmetry.", "The ground state's moments on plutonium are the spins alone, without the orbital moments that spin–orbit coupling brings. The real moments on plutonium, and their order, may be quite different, or they may vanish."]}, "run_times": {"this_property": ["r²SCAN+U single point, 41 runs (spin-polarised): from 41 s (40 atoms, 16 k-points) to 4.0 h (80 atoms, 8 k-points) on 16 vCPUs, summing to 21 h.", "r²SCAN+U single point, 9 runs (80 atoms, 8 k-points, spin-polarised): 8.3 to 24 min each on 32 vCPUs, summing to 2.5 h.", "r²SCAN+U single point, with its SCF unconverged, 14 runs (80 atoms, 8 k-points, spin-polarised): 10 min to 2.8 h each on 16 vCPUs, summing to 13 h.", "r²SCAN+U single point, unfinished, 2 runs (80 atoms, 8 k-points, spin-polarised): 5.0 h each on 16 vCPUs (Intel Xeon).", "UppASD, classical Heisenberg Monte Carlo temperature scan with the model's ground state (6 spins and 44 couplings per cell, supercells of some thousands of spins): 25 s on 16 vCPUs (Intel Xeon).", "Together these used 790 vCPU-hours."]}}